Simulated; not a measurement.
{"formula": "Bi2NiMnO6", "space_group": "C2/c", "property": "surface energy and band edges", "of": {"face": "(0 0 1)", "termination": "half a plane of Ni, with O at 0.84 Å beneath it as cut", "pattern": "2 of 2 that end so"}, "method": {"name": "r²SCAN+U (U = 2.4 eV on Ni and 1.7 eV on Mn) on a slab", "program": "dft"}, "notes": ["The cut leaves half of one plane on each side, and a face that ends in a whole plane can have very different values.", "The cut breaks 11.7 Ni–O (2.06 to 2.08 Å) and 7.8 Bi–O (2.27 Å) bonds per nm², besides 7.8 Bi–O (2.98 Å) contacts, for the two new faces together.", "With a U, the d or f electrons at a face may have several states, and no other was sought.", "The slab is bare and stoichiometric. A learned potential (PET-OMat) chose its cut and starting positions, from which r²SCAN+U relaxed it, with its middle held.", "The values leave out spin–orbit coupling.", "The remaining notes are on the crystal's structure and ground state.", "In our tests on oxides, the gap in r²SCAN with a U missed measured ones by 0.5 eV on average, and was about as often too wide as too narrow.", "r²SCAN+U can choose the wrong magnetic order, or give one to a crystal that really has none."], "caution": "Some of these results are doubtful; see the notes after them.", "values": {"surface_energy_J_per_m2": null, "ionisation_energy_eV": null, "electron_affinity_eV": null}, "structure": {"cell": {"a": 9.479, "b": 5.432, "c": 9.583, "beta": 107.8}, "sites": [["Bi", "8f", 0.1324, 0.2206, 0.6248], ["Ni", "4e", 0, 0.2379, 0.25], ["Mn", "4c", 0.25, 0.25, 0], ["O", "8f", 0.0912, 0.1938, 0.0819], ["O", "8f", 0.1512, 0.0382, 0.8426], ["O", "8f", 0.1604, 0.4648, 0.3862]], "relaxed_in": "r²SCAN+U (U = 2.4 eV on Ni and 1.7 eV on Mn)", "starting_structure": "a calculated one from the Materials Project", "slab": {"atoms": 120, "thickness_A": 27.4, "surface_cell": {"a": 5.43, "b": 9.48, "gamma": 90.0}}}, "ground_state": {"method": "r²SCAN+U", "program": "dft", "energy_above_hull_meV_per_atom": 15, "magnetic_order": "ferromagnetic"}, "notes_on_the_results": {"notes": ["More than 3.5 Å below the face, neighbouring atoms move 0.5 Å against each other as the slab relaxes, so it may no longer be a piece of this crystal. So its figures are unreliable, and none is given as a value.", "The remaining notes are on the crystal's structure and ground state.", "The crystal's relaxation began in space group C2 with 20 atoms in the primitive cell, and ended within 0.03 Å of the higher symmetry of space group C2/c.", "The gap depends on the magnetic order: on the k-points of the final runs in r²SCAN+U, an order with opposed spins at +13.3 meV per Ni or Mn atom has a gap about 0.3 eV wider than the given order's."], "on_the_method": {"known_error": "None applies, since it gives no value."}}, "run_times": {"this_property": ["The learned potential PET-OMat, first guess at the structure, which DFT may not use (20 atoms): 10 s on 4 vCPUs (Intel Xeon).", "The learned potential PET-OMat, screening and relaxations of candidate slabs, 3 runs (at most 96 atoms): from 91 s (1 face) to 6.4 min (15 faces) on 16 vCPUs (AMD EPYC), summing to 9.9 min.", "r²SCAN+U relaxation in a fixed cell, 7 runs (spin-polarised, cell with vacuum): from 2.4 min (60 atoms, 6 k-points, 10 steps) to 8.5 min (80 atoms, 6 k-points, 7 steps) on 16 vCPUs, summing to 35 min.", "r²SCAN+U relaxation in a fixed cell (100 atoms, 6 k-points, spin-polarised, cell with vacuum, 5 steps): 9 s on one H100 GPU.", "r²SCAN+U relaxation in a fixed cell (100 atoms, 28 k-points, spin-polarised, cell with vacuum, 9 steps): 16 min on 32 vCPUs (AMD EPYC).", "r²SCAN+U single point, 3 runs (spin-polarised): from 53 s (20 atoms, 56 k-points) to 7.0 min (60 atoms, 8 k-points, cell with vacuum) on 4 vCPUs, summing to 10 min.", "r²SCAN+U single point (100 atoms, 8 k-points, spin-polarised, cell with vacuum): 7 s on one H100 GPU.", "r²SCAN+U single point, 10 runs (spin-polarised): from 18 s (20 atoms, 72 k-points) to 8.2 min (60 atoms, 60 k-points, cell with vacuum) on 16 vCPUs (AMD EPYC), summing to 35 min.", "r²SCAN+U single point (100 atoms, 60 k-points, spin-polarised, cell with vacuum): 16 min on 32 vCPUs (AMD EPYC).", "r²SCAN+U single point with band energies, 3 runs (spin-polarised, cell with vacuum): from 6.7 min (100 atoms, 8 k-points, bands at 22 k-points) to 10 min (120 atoms, 12 k-points, bands at 18 k-points) on 16 vCPUs, summing to 26 min.", "r²SCAN+U single point with band energies (20 atoms, 32 k-points, bands at 1 k-point, spin-polarised): 19 s on 4 vCPUs (Intel Xeon 6975P-C).", "HSE06 single point with band energies (20 atoms, 32 k-points, bands at 1 k-point, spin-polarised): 1.8 min on 16 vCPUs (Intel Xeon).", "HSE06 single point, unfinished (60 atoms, 6 k-points, spin-polarised, cell with vacuum): 6.3 h on 16 vCPUs (AMD EPYC).", "r²SCAN+U single point, 2 runs (spin-polarised, cell with vacuum): 85 s (60 atoms, 12 k-points) and 21 min (100 atoms, 60 k-points) on 16 vCPUs (AMD EPYC).", "r²SCAN+U single point with band energies (100 atoms, 60 k-points, bands at 22 k-points, spin-polarised, cell with vacuum): 23 min on 16 vCPUs (AMD EPYC).", "HSE06 single point, unfinished (60 atoms, 12 k-points, spin-polarised, cell with vacuum): 10 h on 16 vCPUs (AMD EPYC).", "Together these used 319 vCPU-hours and 16 s of an H100.", "These runs were for 5 cuts of its faces together."]}}